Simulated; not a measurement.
{"formula": "CdZn7Se8", "space_group": "F-43m", "property": "a calculation that gave no result", "of": {"calculation": "a search for hops corrected by DFT", "settings": {"ion": "Se", "by": "vacancy", "directions": 1}}, "method": {"name": "a search for hops corrected by DFT, for the crystal as relaxed in r²SCAN", "program": "UPET 0.3.1, and the DFT code"}, "notes": ["The remaining notes are on the crystal's structure and ground state.", "The gap in r²SCAN is typically 20 to 30% too narrow, by our tests."], "structure": {"cell": {"a": 11.452}, "sites": [["Cd", "4a", 0, 0, 0], ["Zn", "4b", 0.5, 0.5, 0.5], ["Zn", "24g", 0.0007, 0.25, 0.25], ["Se", "16e", 0.3749, 0.3749, 0.3749], ["Se", "16e", 0.8692, 0.8692, 0.8692]], "relaxed_in": "r²SCAN", "starting_structure": "an ordered model of a disordered alloy, made by putting other elements into a structure from the Materials Project or the Crystallography Open Database and relaxing it with the learned potential PET-OMat"}, "ground_state": {"method": "r²SCAN", "program": "dft", "energy_above_hull_meV_per_atom": 12, "magnetic_order": "none"}, "notes_on_the_results": {"notes": ["No barrier is given for Se by vacancies, since DFT moves the vacancy's atoms so far from the learned potential's places that it may be another one. The search ran in the learned potential PET-OMat, in a supercell of 64 atoms that repeats every 11.5 Å, with the crystal's lattice held. The vacancy is made by removing Se²⁻, against a uniform background charge. As the potential relaxes it in this supercell, without DFT, the vacancy is lowest at Se2 (1 atom of Cd has moved 1.2 Å). It is 0.96 eV higher at Se1. Energies are counted from the vacancy's lowest form, and the potential's values, in the same supercell, are in brackets. Those come from structures that the potential relaxed and DFT didn't. The vacancy's hop calculated in r²SCAN is one from Se2 to Se1, of 4.05 Å along ⟨110⟩, with its saddle at 1.96 eV (2.52). DFT's steps broke off before they had settled the saddle at 1.96 eV, so that energy is only the last step's, and is no result. The potential's own energies, on structures that it relaxed and DFT didn't, give 2.52 eV in this supercell. Taken as they stand, DFT's give a path in all three directions at 1.96 eV. That figure comes from a run that broke down, so it is no result. Within one search, any second potential only recalculates the energies, with no atom moved, and its figures aren't given here."]}, "run_times": {"this_calculation": ["The learned potential PET-MAD, relaxations and nudged elastic bands for a vacancy's hops (63 atoms, at least 2 paths, minima and saddles relaxed again with 255 atoms): 5.4 min on 16 vCPUs (AMD EPYC).", "The learned potential PET-OMat, relaxations and nudged elastic bands for a vacancy's hops (63 atoms, at least 7 paths, minima and saddles relaxed again with 255 atoms): 8.9 min on 16 vCPUs (AMD EPYC).", "The learned potential PET-OMat, finite-difference Hessian to precondition DFT's steps, 2 runs (63 atoms): 23 to 24 s each on 4 vCPUs (Intel Xeon).", "r²SCAN single point, 21 runs (63 atoms, 1 k-point, charged cell): 22 to 34 s each on 4 vCPUs (AMD EPYC), summing to 9.9 min.", "Together these used 4.5 vCPU-hours."]}}